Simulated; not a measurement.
{"formula": "Cd3O2S", "space_group": "Cc", "property": "point defect", "of": {"defect": "O vacancy", "site": ["O", "4a", 0.4116, 0.2587, 0.6427]}, "method": {"name": "HSE06 supercell at one k-point, with the atoms held where r²SCAN left them after a search in PBEsol, and corrected for its size", "program": "VASP 6.6.1, with our DFT code for the band gap and the permittivities, and pydefect 0.10.1 for the correction", "known_error": "Seven anion vacancies' levels were 0.5 eV from measured ones on average."}, "notes": ["Charges from +2 to 0 were calculated, in a supercell of 48 atoms whose images lie 9.9 Å apart. There, at one mean-value k-point, away from Γ, VASP relaxed eight defect structures with PBEsol, and then, with r²SCAN, the best at each charge that the defect held. A relaxation stops, often at its first step in the second functional, once it is predicted to gain under 4 meV more in the first or 8 meV in the second, and that gain is counted. One that runs out of steps may have up to 50 meV left. The size correction (after Kumagai and Oba) uses a static permittivity of 10.9 to 11.1 by axis, from our DFT code's perturbation theory with r²SCAN. That functional gives this crystal a direct gap of only 0.42 eV, so the permittivity is a rough one, from a coarse k-mesh that avoids the points of high symmetry. Of two sites it is on the one that is lowest at a charge of +2, by 0.18 eV in PBEsol. Its other charges were started only there, and on another site its levels may differ.", "A shallow level's depth isn't the hybrid's own, since the model takes its mass and permittivity from the study in r²SCAN.", "The remaining notes are on the crystal's structure and ground state.", "The gap of an oxide of Zn, Cd, In or tetravalent Sn in r²SCAN is often half the real one."], "caution": "Some of these results are doubtful; see the notes after them.", "structure": {"cell": {"a": 6.493, "b": 11.371, "c": 6.449, "beta": 108.76}, "sites": [["Cd", "4a", 0, 0.0804, 0], ["Cd", "4a", 0.0561, 0.2263, 0.5059], ["Cd", "4a", 0.0568, 0.3956, 0.0427], ["O", "4a", 0.4116, 0.2587, 0.6427], ["O", "4a", 0.4101, 0.4185, 0.1387], ["S", "4a", 0.4112, 0.0903, 0.1324]], "relaxed_in": "r²SCAN", "starting_structure": "a calculated one from the Alexandria database"}, "values": {"host_band_gap_eV": 1.14, "stable_charges": [2, 1, 0], "further_charges_may_be_stable": true, "transition_levels": [{"charges": "+2/+1", "above_valence_band_eV": 1.09, "below_conduction_band_eV": 0.05, "kind": "shallow donor"}, {"charges": "+1/0", "above_valence_band_eV": 1.13, "below_conduction_band_eV": 0.01, "kind": "shallow donor"}]}, "ground_state": {"method": "r²SCAN", "program": "our DFT code", "energy_above_hull_meV_per_atom": 88, "magnetic_order": "none"}, "notes_on_the_results": {"notes": ["VASP then ran HSE06 on two of the defect's structures and on the perfect cell, with the atoms held. Those are the states that were stable in r²SCAN or might become so, and the hybrid hasn't tested any other charge. The valence-band top is the perfect cell's highest level, moved by r²SCAN's step from its k-point to the true top, and the gap of 1.1 eV is HSE06's by our DFT code.", "As the Fermi level rises through the gap, the defect's charge goes from +2 to +1, then 0. (+2/+1) is shallow: no deeper state of its electron was found, and a hydrogen-like model with a calculated band mass of 0.11 free-electron masses binds it by roughly 0.052 eV. (+1/0) is shallow: no deeper state of its electron was found, and a hydrogen-like model with a calculated band mass of 0.11 free-electron masses binds it by roughly 0.013 eV. No negative state was found to be stable in the gap.", "Counting from the valence-band top, the study from r²SCAN's energies, in the same gap, has (+2/0) at 1.08 eV.", "At a charge of +2, its 4 nearest Cd (at first 2.19 to 2.23 Å away) move by 0.4 to 0.8 Å outwards.", "No run was made at a negative charge, since the search stops where PBEsol shows no level of the defect's own for more electrons, so such a state isn't ruled out."]}, "run_times": {"this_property": ["Our DFT code, r²SCAN single point (12 atoms, 36 k-points): 7 s on 4 vCPUs (AMD EPYC 9R45).", "Our DFT code, HSE06 single point (12 atoms, 80 k-points): 84 s on 16 vCPUs (Intel Xeon).", "Our DFT code, r²SCAN single point with band energies (12 atoms, 100 k-points, bands at 4 k-points): 21 s on 4 vCPUs (Intel Xeon 6975P-C).", "Our DFT code, r²SCAN DFPT permittivity and Born charges with their ground state (12 atoms, 36 k-points): 15 min on 4 vCPUs (Intel Xeon Platinum 8488C).", "Our DFT code, r²SCAN DFPT Γ-point phonons with their ground state (12 atoms, 36 k-points): 75 min on 4 vCPUs (Intel Xeon 6975P-C).", "pydefect, finite-size charge corrections, 7 runs: 2 to 3 s each on 4 vCPUs, summing to 16 s.", "Its runs, timed or not, include those on the perfect crystal, and the semilocal search for the defect's structures."]}}